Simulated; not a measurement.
{"formula": "MgPd6Pt", "space_group": "P4/mmm", "property": "optical response and colour of a metal", "method": {"name": "r²SCAN", "program": "dft", "known_error": "In our tests on 21 metals, its reflectance near 633 nm missed the measured one by 4 percentage points in the median, but by 19 to 28 in copper, TiN and AuAl₂, and in an earlier test by 38 in VN."}, "notes": ["The spectrum is that of independent particles, without local fields or spin–orbit coupling. The free electrons' damping isn't calculated, but taken as 0.1 eV. The transitions between bands are smeared by 0.1 eV, and their lifetimes, which would smooth peaks and dips, are left out.", "A reflectance is a flat surface's at normal incidence, and the colour is that of its mirror reflection in daylight. They and ε are means over polarisations. The film is free-standing and has that mean ε, and the sunlight is AM1.5G. The sphere is far smaller than the wavelength, and a value for a range is a mean over photon energy.", "These are the figures of the magnetic order that is given, and can change much with that order. The plasma energy and colour can be far off if the moments are false.", "The lowest plasmon is taken as the first energy at which ε₁ rises through zero with an ε₂ under 2, or under 5 if that zero is sharp."], "caution": "The crystal's structure or ground state is in some doubt; see the notes after the results.", "structure": {"cell": {"a": 5.494, "c": 3.997}, "sites": [["Mg", "1a", 0, 0, 0], ["Pd", "2f", 0, 0.5, 0], ["Pd", "4k", 0.2505, 0.2505, 0.5], ["Pt", "1c", 0.5, 0.5, 0]], "relaxed_in": "r²SCAN", "starting_structure": "a calculated one from the Alexandria database"}, "values": {"unscreened_plasma_energy_of_free_electrons_eV": 4.87, "least_unscreened_plasma_energy_over_polarisations_eV": 4.74, "polarisation_of_plasmon_and_onset": "none, as they are those of the mean ε", "lowest_plasmon_eV": null, "interband_onset_eV": null, "reflectance_percent": {"450 nm": 61, "550 nm": 65, "633 nm": 69, "650 nm": 70}, "permittivity_at_633_nm": {"ε1": -14, "ε2": 18}, "interband_ε2": {"0.5 eV": 95, "0.75 eV": 65, "1 eV": 48, "1.25 eV": 36, "1.5 eV": 29, "2 eV": 18, "3 eV": 11, "5 eV": 5.1}, "plasmonic_quality_−ε1/ε2_at_633_nm": 0.73, "colour_CIELAB": {"L*": 85, "a*": 1, "b*": 5, "C*": 5}, "sunlight_absorbed_by_an_opaque_piece_percent": 29, "daylight_through_a_10_nm_film_percent": 25, "width_of_hyperbolic_range_eV": 0.0, "absorption_of_a_small_sphere_in_water_um2_per_um3": {"400 to 700 nm": 17, "700 to 1350 nm": 3.4}, "mean_interband_ε2_from_800_to_2500_nm": 51}, "ground_state": {"method": "r²SCAN", "program": "dft", "energy_above_hull_meV_per_atom": 41, "magnetic_order": "ferromagnetic", "kind_of_order_is_decided_in_this_method": false}, "notes_on_the_results": {"notes": ["The free electrons' plasma energy is 4.87 eV (4.9 across c and 4.7 along c). The mean ε₁ first rises through zero at 7.37 eV, but with an ε₂ of 2.3 that is too damped to count as a plasmon. With such a loss a zero counts only if its width is under a fifth of its energy, and this one's width is 4.39 eV. The mean ε has no plasmon up to 24 eV.", "The mean ε₂ of the transitions between bands is already over 1 at 0.3 eV, the lowest energy that is looked at, so no onset is given.", "The absorption of a small sphere of it in water has no strong, clear peak between 0.5 and 5 eV, but rises to 98 μm² per μm³ by 5 eV. The sphere's plasmon needs ε₁ near −3.5 and a small ε₂.", "From 7.24 eV to 7.46 eV, ε₁ is negative for one polarisation and positive for another. But to count as hyperbolic it has to be larger in size than ε₂ in both, and no such range is 0.05 eV wide. Within that stretch it comes nearest at 7.33 eV, where ε is −0.13 + 2.4i across c and 0.13 + 2.1i along c.", "The remaining notes are on the crystal's structure and ground state.", "The crystal lies 41 meV per atom above another structure of this formula, one built by analogy with a form of LiPd₆Pt, in space group Fm-3m.", "The magnetic order is undecided, since the lowest states are too close to rank with confidence. DFT often gives a metal weak moments that the real one lacks, so this one's may not be real.", "The moments vanish in a run with spin–orbit coupling, so the magnetic order that is given may exist only without it."]}, "run_times": {"this_property": ["r²SCAN single point with independent-particle optics (8 atoms, 784 k-points, 392-point k-mesh for the optics, 144 bands, k·p interpolation between the k-points, spin-polarised): 2.1 min on 4 vCPUs (Intel Xeon)."]}}